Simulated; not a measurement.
{"formula": "La2Rh2Ga", "space_group": "Cmce", "property": "optical response and colour of a metal", "method": {"name": "r²SCAN", "program": "dft", "known_error": "In our tests on 21 metals, its reflectance near 633 nm missed the measured one by 4 percentage points in the median, but by 19 to 28 in copper, TiN and AuAl₂, and in an earlier test by 38 in VN."}, "notes": ["The spectrum is that of independent particles, without local fields or spin–orbit coupling. The free electrons' damping isn't calculated, but taken as 0.1 eV. The transitions between bands are smeared by 0.1 eV, and their lifetimes, which would smooth peaks and dips, are left out.", "A reflectance is a flat surface's at normal incidence, and the colour is that of its mirror reflection in daylight. They and ε are means over polarisations. The film is free-standing and has that mean ε, and the sunlight is AM1.5G. The sphere is far smaller than the wavelength, and a value for a range is a mean over photon energy.", "r²SCAN misplaces the f levels of La, so the transitions from or to them are unreliable.", "The lowest plasmon is taken as the first energy at which ε₁ rises through zero with an ε₂ under 2, or under 5 if that zero is sharp. The strongest peak of energy loss can lie far higher. Over 8 eV ε₁ often grazes zero, so the plasmon can be many eV wide, and another zero could have counted. Its energy hasn't been tested against measurement."], "caution": "The crystal's structure or ground state is in some doubt; see the notes after the results.", "values": {"unscreened_plasma_energy_of_free_electrons_eV": 3.18, "least_unscreened_plasma_energy_over_polarisations_eV": 2.72, "polarisation_of_plasmon_and_onset": "along c", "lowest_plasmon_eV": 12.04, "interband_onset_eV": null, "reflectance_percent": {"450 nm": 52, "550 nm": 51, "633 nm": 53, "650 nm": 53}, "permittivity_at_633_nm": {"ε1": 1.7, "ε2": 21}, "interband_ε2": {"0.5 eV": 61, "0.75 eV": 38, "1 eV": 26, "1.25 eV": 26, "1.5 eV": 25, "2 eV": 20, "3 eV": 16, "5 eV": 7.2}, "colour_CIELAB": {"L*": 77, "a*": 0, "b*": 0, "C*": 1}, "sunlight_absorbed_by_an_opaque_piece_percent": 44, "daylight_through_a_10_nm_film_percent": 22, "width_of_hyperbolic_range_eV": 0.0, "absorption_of_a_small_sphere_in_water_um2_per_um3": {"400 to 700 nm": 13, "700 to 1350 nm": 5.4}, "mean_interband_ε2_from_800_to_2500_nm": 32}, "structure": {"cell": {"a": 5.98, "b": 10.151, "c": 7.257}, "sites": [["La", "8f", 0, 0.1613, 0.4086], ["Rh", "8e", 0.25, 0.4014, 0.25], ["Ga", "4a", 0, 0, 0]], "relaxed_in": "r²SCAN", "starting_structure": "a calculated one from the Open Quantum Materials Database"}, "ground_state": {"method": "r²SCAN", "program": "dft", "energy_above_hull_meV_per_atom": 20, "magnetic_order": "none"}, "notes_on_the_results": {"notes": ["The free electrons' plasma energy is 3.18 eV (3.1 along a, 2.7 along b and 3.6 along c). The plasmon is given for light polarised along c, where the crystal conducts best. That polarisation's ε₁ first rises through zero at 0.97 eV, but with an ε₂ of 35 that is too damped to count as a plasmon. The lowest zero that is sharp, or has little loss, is the plasmon at 12.04 eV.", "For light polarised along c, the ε₂ of the transitions between bands is already over 1 at 0.3 eV, the lowest energy that is looked at, so no onset is given. A clear window, in which it stays under 1 just above the plasmon, is looked for only where the plasmon lies under 5 eV.", "At 633 nm, by axis, ε is 2.1 + 24i along a, 5.5 + 16i along b and −2.6 + 23i along c. Depending on the polarisation, it reflects 55% along a, 46% along b and 58% along c, a contrast of 12 points.", "The absorption of a small sphere of it in water has no strong, clear peak between 0.5 and 5 eV, but rises to 75 μm² per μm³ by 5 eV. The sphere's plasmon needs ε₁ near −3.5 and a small ε₂.", "From 2.35 eV to 3.50 eV, ε₁ is negative for one polarisation and positive for another, and that is the widest of several such stretches. But to count as hyperbolic it has to be larger in size than ε₂ in both, and no such range is 0.05 eV wide. Within that stretch it comes nearest at 3.11 eV, where ε is −2.4 + 15i along a, 3.2 + 16i along b and −3.0 + 15i along c.", "The remaining notes are on the crystal's structure and ground state.", "Another structure of this formula, one from Alexandria in space group C2/c, lies 18 meV per atom below the crystal."]}, "run_times": {"this_property": ["r²SCAN single point with independent-particle optics (10 atoms, 288 k-points, 131 empty bands): 54 min on 4 vCPUs (AMD EPYC)."]}}